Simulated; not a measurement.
{"material": "ZrSeS on MoTe₂", "family": "stacked monolayers of transition-metal dichalcogenides", "design": {"first": "MoTe2", "second": "ZrSeS"}, "what": "The band offsets of one monolayer on another. The barrier for an electron is the second sheet's conduction edge less the first's, and for a hole the first's valence edge less the second's. Where a sheet's two faces are of different elements, the one named last faces the other sheet. A polar sheet's free structure may be given either way up. No sheet's stability was tested. Structures are Cartesian, in Å.", "method": "Each free sheet is relaxed in r²SCAN+rVV10 within its structure type, after a rough relaxation in PBEsol. Its band edges against the vacuum are HSE06's, with r²SCAN's shift by spin–orbit coupling. A slightly strained common cell, relaxed in r²SCAN+rVV10, adds the dipole that joining makes. It stands for a twisted or incommensurate stack, on which the spacing and binding depend. The sheets' mixing of states and screening of each other are left out, as are excitons, and an alloy is one ordered cell. All is in VASP, without spin polarisation.", "check_against_measurements": {"summary": "Five measured barriers for electrons, all between dichalcogenides of Mo, W or Pt, were missed by 0.07 eV on average, and the difference between two that share a sheet by 0.13 eV, against 0.29 for predicting no change. Three are differences of excitons' energies that neglect their binding, so are probably too small (Baranowski 2017, Catanzaro 2023, Zhao 2024), one is converted from a valence offset (Li 2021, with Goryca 2019's gaps), and the only one from tunnelling spectra was missed by 0.26 eV (Zhang 2025). No polar sheet, no sheet of Zr, Hf or Pd, and no gap or binding energy was checked.", "properties": {"barrier for electrons": {"bar": "missed, with only five measured junctions and four independent changes, where it asks for six of each (their error in a change was 0.13 eV, against 0.29 for predicting none)", "least_change_taken_as_resolved": "0.3 eV"}}, "failed": {"barrier for holes": "an error in a change of 1.12 eV, against a bar of 0.35 and 1.07 for predicting no change, mostly through three doubtful measurements among nine"}}, "first": {"name": "MoTe2", "formula": "MoTe2", "structure_type": "trigonal prisms, like MoS₂", "edges_against_the_facing_vacuum_eV": {"r2SCAN": {"valence": -5.036, "conduction": -3.867}, "HSE06": {"valence": -5.216, "conduction": -3.713}, "HSE06_with_spin_orbit_shift": {"valence": -5.084, "conduction": -3.716}}, "edges_in_this_cell's_zone": ["K", "K"], "gap_eV": 1.367, "least_direct_gap_eV": 1.367, "vacuum_rise_from_far_to_facing_side_eV": 0.0, "before_relaxing": {"symbols": ["Te", "Mo", "Te"], "cell": [[3.5894, 0.0, 0.0], [-1.7947, 3.108512, 0.0], [0.0, 0.0, 17.58497]], "positions": [[0.0, 2.072341, 7.0], [0.0, 0.0, 8.792485], [0.0, 2.072341, 10.58497]]}, "relaxed": {"symbols": ["Te", "Mo", "Te"], "cell": [[3.542262, 0.0, 0.0], [-1.771131, 3.067689, 0.0], [0.0, 0.0, 17.591053]], "positions": [[-0.0, 2.045126, 7.0], [-0.0, 0.0, 8.795526], [-0.0, 2.045126, 10.591053]]}}, "second": {"name": "ZrSeS", "formula": "ZrSeS", "structure_type": "octahedra, like CdI₂", "edges_against_the_facing_vacuum_eV": {"r2SCAN": {"valence": -6.17, "conduction": -5.092}, "HSE06": {"valence": -6.421, "conduction": -4.932}, "HSE06_with_spin_orbit_shift": {"valence": -6.305, "conduction": -4.929}}, "edges_in_this_cell's_zone": ["Γ", "M"], "gap_eV": 1.376, "least_direct_gap_eV": 1.981, "vacuum_rise_from_far_to_facing_side_eV": -0.084, "before_relaxing": {"symbols": ["S", "Zr", "Se"], "cell": [[3.6751, 0.0, 0.0], [-1.83755, 3.18273, 0.0], [0.0, 0.0, 17.151943]], "positions": [[-0.0, 2.12182, 7.0], [0.0, 0.0, 8.450097], [1.83755, 1.06091, 10.151943]]}, "relaxed": {"symbols": ["S", "Zr", "Se"], "cell": [[3.73564, 0.0, 0.0], [-1.86782, 3.235159, 0.0], [0.0, 0.0, 17.006284]], "positions": [[-0.0, 2.156773, 7.0], [-0.0, 0.0, 8.38677], [1.86782, 1.078386, 10.006284]]}}, "alignment": "type II, with electrons in ZrSeS and holes in MoTe₂, 0.35 eV apart", "barriers_from_first_into_second_eV": {"electron": -1.015, "hole": 1.024}, "stack": {"principal_strains": [[0.0066, 0.0066], [-0.0065, -0.0065]], "spacing_A": 3.54, "rigid_binding_meV_per_A2": 15.68, "rise_of_second_sheet_by_the_dipole_eV": 0.198, "before_relaxing": {"symbols": ["Te", "Mo", "Te", "Te", "Mo", "Te", "Te", "Mo", "Te", "Te", "Mo", "Te", "Te", "Mo", "Te", "Te", "Mo", "Te", "Te", "Mo", "Te", "Te", "Mo", "Te", "Te", "Mo", "Te", "Te", "Mo", "Te", "Te", "Mo", "Te", "Te", "Mo", "Te", "Te", "Mo", "Te", "S", "Zr", "Se", "S", "Zr", "Se", "S", "Zr", "Se", "S", "Zr", "Se", "S", "Zr", "Se", "S", "Zr", "Se", "S", "Zr", "Se", "S", "Zr", "Se", "S", "Zr", "Se", "S", "Zr", "Se", "S", "Zr", "Se", "S", "Zr", "Se"], "cell": [[12.856499, 0.0, 0.0], [-6.42825, 11.134055, 0.0], [0.0, 0.0, 24.089337]], "positions": [[-1.483443, 8.850146, 7.0], [-2.966885, 10.277589, 8.795526], [-1.483443, 8.850146, 10.591053], [1.977923, 7.99368, 7.0], [0.49448, 9.421123, 8.795526], [1.977923, 7.99368, 10.591053], [5.439288, 7.137215, 7.0], [3.955846, 8.564657, 8.795526], [5.439288, 7.137215, 10.591053], [8.900653, 6.280749, 7.0], [7.417211, 7.708192, 8.795526], [8.900653, 6.280749, 10.591053], [-0.494481, 5.424283, 7.0], [-1.977923, 6.851726, 8.795526], [-0.494481, 5.424283, 10.591053], [2.966884, 4.567817, 7.0], [1.483442, 5.99526, 8.795526], [2.966884, 4.567817, 10.591053], [6.428249, 3.711352, 7.0], [4.944807, 5.138794, 8.795526], [6.428249, 3.711352, 10.591053], [9.889615, 2.854886, 7.0], [8.406172, 4.282329, 8.795526], [9.889615, 2.854886, 10.591053], [0.494481, 1.99842, 7.0], [-0.988962, 3.425863, 8.795526], [0.494481, 1.99842, 10.591053], [3.955846, 1.141954, 7.0], [2.472404, 2.569397, 8.795526], [3.955846, 1.141954, 10.591053], [7.417211, 0.285489, 7.0], [5.933769, 1.712931, 8.795526], [7.417211, 0.285489, 10.591053], [4.450326, 10.563078, 7.0], [9.395134, 0.856466, 8.795526], [4.450326, 10.563078, 10.591053], [-4.944808, 9.706612, 7.0], [0.0, 0.0, 8.795526], [-4.944808, 9.706612, 10.591053], [8.880999, 0.17, 14.083053], [9.952374, 2.025676, 15.469823], [7.809625, 2.025676, 17.089337], [5.666874, 5.737027, 14.083053], [6.738249, 7.592703, 15.469823], [4.5955, 7.592703, 17.089337], [5.666874, 2.025675, 14.083053], [6.738249, 3.881352, 15.469823], [4.5955, 3.881352, 17.089337], [-0.761375, 9.448379, 14.083053], [6.73825, 0.17, 15.469823], [4.5955, 0.17, 17.089337], [2.452749, 7.592703, 14.083053], [3.524124, 9.448379, 15.469823], [1.381375, 9.448379, 17.089337], [2.45275, 3.881351, 14.083053], [3.524125, 5.737027, 15.469823], [1.381375, 5.737028, 17.089337], [2.45275, 0.17, 14.083053], [3.524125, 2.025676, 15.469823], [1.381375, 2.025676, 17.089337], [-0.761375, 5.737027, 14.083053], [0.31, 7.592703, 15.469823], [-1.83275, 7.592703, 17.089337], [-0.761375, 2.025675, 14.083053], [0.31, 3.881352, 15.469823], [-1.83275, 3.881352, 17.089337], [5.666874, 9.448379, 14.083053], [0.31, 0.17, 15.469823], [11.023749, 0.17, 17.089337], [-3.9755, 7.592703, 14.083053], [-2.904125, 9.448379, 15.469823], [-5.046875, 9.448379, 17.089337], [8.880999, 3.881351, 14.083053], [-2.904125, 5.737027, 15.469823], [7.809624, 5.737028, 17.089337]]}, "relaxed": {"symbols": ["Te", "Mo", "Te", "Te", "Mo", "Te", "Te", "Mo", "Te", "Te", "Mo", "Te", "Te", "Mo", "Te", "Te", "Mo", "Te", "Te", "Mo", "Te", "Te", "Mo", "Te", "Te", "Mo", "Te", "Te", "Mo", "Te", "Te", "Mo", "Te", "Te", "Mo", "Te", "Te", "Mo", "Te", "S", "Zr", "Se", "S", "Zr", "Se", "S", "Zr", "Se", "S", "Zr", "Se", "S", "Zr", "Se", "S", "Zr", "Se", "S", "Zr", "Se", "S", "Zr", "Se", "S", "Zr", "Se", "S", "Zr", "Se", "S", "Zr", "Se", "S", "Zr", "Se"], "cell": [[12.856499, 0.0, 0.0], [-6.42825, 11.134055, 0.0], [0.0, 0.0, 24.144137]], "positions": [[-1.483607, 8.850147, 7.000319], [-2.96761, 10.277874, 8.788461], [-1.487396, 8.847074, 10.571272], [1.97793, 7.99366, 7.000114], [0.49269, 9.422178, 8.786197], [1.974398, 7.996956, 10.567164], [5.439471, 7.137173, 7.000618], [3.95566, 8.565652, 8.787578], [5.438616, 7.139946, 10.576617], [8.900453, 6.280837, 7.000478], [7.417312, 7.707796, 8.788894], [8.900249, 6.275877, 10.575624], [-0.494624, 5.424129, 7.0], [-1.978725, 6.850333, 8.786112], [-0.492612, 5.421438, 10.564885], [2.966818, 4.567642, 7.00016], [1.484062, 5.99569, 8.784968], [2.97054, 4.571659, 10.56998], [6.428203, 3.7113, 7.000146], [4.946341, 5.139341, 8.787153], [6.429411, 3.711938, 10.578818], [9.889405, 2.854631, 7.00039], [8.406101, 4.280951, 8.787377], [9.890824, 2.851902, 10.576408], [0.494489, 1.998195, 7.000534], [-0.988707, 3.424186, 8.786567], [0.499224, 1.998505, 10.575402], [3.955762, 1.142043, 7.00058], [2.473746, 2.569786, 8.787329], [3.95711, 1.142938, 10.578216], [7.417311, 0.285422, 7.000348], [5.933662, 1.713617, 8.787596], [7.413323, 0.286254, 10.576863], [4.450412, 10.563047, 7.000692], [9.39421, 0.856248, 8.787849], [4.448536, 10.565323, 10.578458], [-4.944927, 9.706583, 7.0009], [0.000104, -0.000191, 8.789576], [-4.945289, 9.705078, 10.579976], [8.885799, 0.168819, 14.113429], [9.953135, 2.025211, 15.515047], [7.809781, 2.025369, 17.143147], [5.667346, 5.734568, 14.113712], [6.73928, 7.594023, 15.514879], [4.597201, 7.592189, 17.14356], [5.666268, 2.023995, 14.111336], [6.738265, 3.882155, 15.514787], [4.596113, 3.88096, 17.143582], [-0.758546, 9.45067, 14.117007], [6.737042, 0.170046, 15.515134], [4.59537, 0.170463, 17.1434], [2.455679, 7.589974, 14.121623], [3.523344, 9.448916, 15.515657], [1.382283, 9.449022, 17.143678], [2.447715, 3.877285, 14.118485], [3.525358, 5.73865, 15.516524], [1.381776, 5.736301, 17.143203], [2.452164, 0.169109, 14.111431], [3.524325, 2.027071, 15.515099], [1.380973, 2.024431, 17.143604], [-0.762561, 5.739277, 14.12415], [0.309715, 7.593363, 15.517341], [-1.833086, 7.593576, 17.143432], [-0.764779, 2.025485, 14.11414], [0.31011, 3.881412, 15.516973], [-1.833465, 3.880877, 17.143694], [5.66786, 9.447506, 14.109628], [0.310439, 0.169802, 15.514781], [11.024125, 0.169303, 17.143649], [-3.976143, 7.597401, 14.113686], [-2.905581, 9.448931, 15.515647], [-5.046758, 9.448873, 17.144137], [8.878364, 3.884893, 14.112076], [-2.902797, 5.736281, 15.515837], [7.809734, 5.737144, 17.143388]]}}, "run_times": ["r²SCAN+rVV10 relaxation of a free sheet in VASP, on 9×9 k-points, 2 runs (3 atoms): 271 to 398 s each on 16 vCPUs (AMD EPYC, Intel Xeon).", "r²SCAN and HSE06 bands of a free sheet in VASP, on 18×18 k-points (3 atoms): 262 s on 16 vCPUs (Intel Xeon).", "r²SCAN bands of a free sheet with spin–orbit coupling in VASP, on 36×36 k-points (3 atoms): 440 s on 16 vCPUs (Intel Xeon).", "r²SCAN and HSE06 bands of a free sheet in VASP, on 12×12 k-points (3 atoms): 125 s on 16 vCPUs (Intel Xeon).", "r²SCAN bands of a free sheet with spin–orbit coupling in VASP, on 24×24 k-points (3 atoms): 272 s on 16 vCPUs (AMD EPYC).", "r²SCAN+rVV10 search for the stack's spacing in VASP, on 2×2 k-points (75 atoms): 3,490 s on 60 vCPUs (AMD EPYC).", "r²SCAN+rVV10 relaxation of the stack in VASP, on 2×2 k-points (75 atoms): 1,489 s on 60 vCPUs (Intel Xeon).", "r²SCAN+rVV10 energy and dipole of the stack in VASP, on 2×2 k-points (75 atoms): 1,033 s on 60 vCPUs (Intel Xeon).", "r²SCAN+rVV10 energy and dipole of the stack's lower sheet in VASP, on 2×2 k-points (39 atoms): 634 s on 60 vCPUs (AMD EPYC).", "r²SCAN+rVV10 energy and dipole of the stack's upper sheet in VASP, on 2×2 k-points (36 atoms): 358 s on 60 vCPUs (Intel Xeon)."]}